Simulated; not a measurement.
{"material": "amorphous SiO₂/largely crystalline HfO₂ with an oxide layer of 75% Rb and 25% Mg", "family": "dipole layers between amorphous silica and largely crystalline hafnia", "design": {"dopant": "Rb", "codopant": "Mg", "share": 25}, "added_cations_1e14_per_cm2": {"Mg": 1.81, "Rb": 5.44}, "method": "Learned potentials made this structure. NEP89 quenched the two films, and PET-MAD relaxed them, and then, with every mass set to 25 u, melted the middle of the stack at 5000 K, held it at 3200 K for 4.5 ps, cooled it to 1400 K in 9 ps and then to 100 K, and relaxed it. r²SCAN at 500 eV (PAW, Γ point, dipole correction) then relaxed it for up to 12 steps, towards 0.12 eV/Å. Atoms tagged 0 stayed where the potentials put them, and those tagged 2 moved as one body. The undoped stacks' and crystalline oxides' values were calculated beforehand in the DFT code, with the same PAW files. A threshold shift is the vacuum step of a blank, which is the same stack with a layer of HfO₂, less this stack's.", "check_against_measurements": "This method missed its check: for six elements, differences between mean shifts were 0.32 V off, where 0.25 was allowed and predicting no change gives 0.44. That supports a large change's direction, and not its size. The other quantities are unchecked. No measured shift was compared for Rb.", "limits": "There is no silicon channel, gate metal or fixed charge, and the layer was put at the interface by hand. The potentials have no explicit long-range electrostatics. PET-MAD's energies favour large dipoles more than r²SCAN's do, so it probably exaggerates differences between layers. The slab's free faces can set its gap. The melt's height is fixed by an assumed volume for each oxide, which the added thickness mostly repeats.", "note": "This is one small glass. Its step scatters from glass to glass by 0.6 to 1.2 V, depending on the layer, so only the mean of many is a prediction. A state's shares are as the DFT code divides it among the atoms, and another division would give other shares.", "zero_of_the_shifts": "The blank only adds HfO₂ to HfO₂, which should shift nothing, yet its vacuum step lies 0.26 ± 0.05 V from that of the stack with no layer, for an unknown cause. So the zero of these shifts is unsure by about that much, and those from the blank were mostly more negative than the measured ones.", "threshold_shift_of_all_cells_V": {"mean": -1.719, "standard_error": 0.12, "cells": 122, "mean_from_the_stack_with_no_layer": -1.463}, "r2SCAN": {"vacuum_step_hafnia_less_silica_eV": -1.818, "slab_gap_eV": 3.132, "highest_filled_state_shares": {"O": 0.94, "Si": 0.05, "Hf": 0.0, "Mg": 0.0, "Rb": 0.01}, "lowest_empty_state_shares": {"O": 0.4, "Si": 0.0, "Hf": 0.6, "Mg": 0.0, "Rb": 0.0}, "threshold_shift_V": 1.071, "largest_force_left_eV_per_angstrom": 0.169, "dopants": {"Mg": {"effective_coordination_number": 4.5, "oxygen_bond_angstrom": 1.976, "share_of_its_oxygens_on_Si": 0.3, "share_of_its_oxygens_on_Hf": 0.9}, "Rb": {"effective_coordination_number": 5.34, "oxygen_bond_angstrom": 2.937, "share_of_its_oxygens_on_Si": 0.85, "share_of_its_oxygens_on_Hf": 0.26}}, "Si_O_Si_bridges": 43, "oxygens_on_one_Si": 10, "O_O_bonds": 0}, "structure_from_the_learned_potentials": {"cell_angstrom": [10.5, 10.5, 29.0], "elements": "O Si Si O Si Si O O O O O O O O Si Si O Si O O Si O Si O O O O O O O O O Si Si Si Si O Si O O O O O O O O O Si Si Si O O Si O Si Si Si O O Si O Si O O O O O O O O Si O O O O Hf O Hf Hf O O Hf O O Hf O O O O O O O O O Hf O O O O Hf Hf O Hf Hf Hf O O Hf O Hf O O Hf Hf Hf O Hf O Hf Hf O Hf O O O O O O O O O O O O Hf O O Hf O O Hf Hf O O Mg Rb O Rb Rb O Rb Mg O O Rb Rb O", "tags": "0011110101001001111010101000011110000011100111111000010001011110000010012121122121112112222211121212122112222122222112121111111221211112222112121111111111111", "positions_angstrom": [[3.792, 8.636, 7.65], [7.759, 6.128, 5.917], [9.847, 1.111, 9.404], [5.834, 8.754, 12.566], [0.22, 8.662, 8.976], [1.64, 8.954, 11.707], [2.529, 9.743, 5.721], [4.095, 5.262, 9.857], [0.84, 8.974, 7.524], [9.774, 7.315, 9.029], [9.82, 1.981, 8.053], [0.315, 0.647, 6.033], [1.341, 8.552, 10.126], [5.934, 2.507, 5.627], [5.158, 8.145, 8.391], [5.959, 3.694, 16.381], [7.775, 3.242, 11.646], [3.106, 1.773, 8.815], [3.41, 2.404, 14.23], [5.305, 6.587, 8.009], [1.702, 1.431, 11.232], [7.894, 6.068, 7.528], [4.751, 5.285, 11.327], [7.062, 10.428, 5.581], [6.636, 3.351, 9.297], [6.581, 5.103, 5.469], [7.075, 1.338, 7.779], [5.059, 8.904, 5.344], [7.426, 7.683, 5.508], [5.095, 8.315, 9.995], [0.798, 8.111, 12.71], [6.179, 1.254, 10.514], [7.372, 4.227, 10.422], [0.003, 4.905, 6.056], [1.467, 10.311, 6.806], [2.9, 5.617, 5.85], [6.392, 8.9, 7.649], [5.436, 4.038, 5.934], [4.13, 4.057, 12.196], [4.326, 6.65, 12.02], [8.603, 1.23, 10.361], [0.161, 3.307, 5.903], [8.515, 2.015, 5.73], [6.362, 5.287, 11.116], [1.328, 0.08, 12.032], [0.526, 1.827, 10.226], [2.77, 3.279, 8.808], [7.518, 1.6, 11.472], [6.067, 1.823, 8.967], [7.073, 1.446, 6.16], [10.377, 5.223, 7.655], [4.625, 1.343, 8.358], [3.629, 8.592, 6.014], [8.677, 5.019, 9.806], [6.535, 8.962, 6.01], [9.963, 1.967, 6.433], [4.356, 5.309, 8.274], [3.034, 1.146, 10.375], [9.2, 5.596, 5.335], [2.922, 3.498, 13.142], [3.273, 8.946, 11.855], [4.717, 8.2, 11.621], [9.863, 9.998, 9.258], [1.372, 5.433, 5.382], [4.016, 4.548, 5.263], [2.956, 5.472, 7.476], [5.168, 4.098, 7.55], [2.117, 0.875, 7.879], [1.829, 2.764, 12.174], [3.246, 7.139, 5.442], [9.157, 5.873, 8.508], [7.55, 0.928, 12.88], [4.335, 7.483, 23.737], [1.17, 2.482, 16.344], [0.837, 10.297, 23.692], [6.243, 10.352, 19.566], [4.332, 9.509, 19.893], [0.837, 3.677, 22.202], [4.337, 8.929, 22.215], [0.834, 6.375, 19.923], [6.089, 5.092, 21.72], [2.665, 5.355, 19.58], [6.228, 9.184, 17.993], [7.873, 6.348, 19.575], [4.336, 3.676, 22.204], [8.196, 0.849, 18.878], [5.915, 4.867, 15.34], [6.089, 10.342, 21.73], [0.836, 5.043, 23.677], [7.834, 10.296, 23.692], [7.839, 5.044, 23.677], [2.587, 5.091, 21.721], [7.785, 3.866, 20.074], [9.583, 3.511, 18.216], [2.448, 10.408, 19.56], [7.834, 2.239, 23.733], [4.553, 2.878, 16.536], [7.834, 7.484, 23.736], [7.238, 2.674, 16.379], [6.086, 6.339, 23.307], [7.897, 7.7, 17.886], [4.334, 2.237, 23.735], [0.837, 8.93, 22.217], [1.04, 2.674, 18.362], [7.665, 2.684, 18.412], [2.587, 2.562, 21.92], [9.587, 7.816, 21.926], [7.836, 8.93, 22.216], [9.585, 10.343, 21.736], [6.008, 5.466, 19.591], [6.086, 7.816, 21.924], [2.586, 10.343, 21.733], [9.586, 6.337, 23.307], [9.585, 1.095, 23.316], [2.586, 6.338, 23.307], [9.652, 8.974, 18.011], [9.593, 5.177, 19.532], [0.836, 2.239, 23.732], [9.571, 10.154, 19.622], [6.086, 1.091, 23.314], [5.868, 1.678, 18.977], [0.828, 7.694, 18.44], [4.312, 6.61, 19.778], [0.542, 0.988, 19.338], [0.932, 3.887, 20.037], [2.529, 6.706, 17.968], [2.862, 1.611, 18.737], [9.585, 2.564, 21.922], [4.34, 10.295, 23.689], [2.402, 9.203, 17.984], [4.337, 5.042, 23.678], [7.679, 7.56, 16.012], [9.784, 6.433, 17.897], [0.847, 9.038, 20.09], [4.296, 7.976, 18.021], [9.587, 5.091, 21.72], [6.084, 2.563, 21.921], [7.835, 3.678, 22.203], [2.587, 7.817, 21.925], [2.569, 4.086, 17.916], [2.731, 3.493, 15.831], [2.586, 1.094, 23.315], [7.841, 9.115, 20.133], [0.836, 7.483, 23.736], [4.353, 2.806, 18.552], [4.69, 0.697, 12.653], [5.973, 6.671, 17.895], [8.547, 8.682, 12.15], [8.988, 3.406, 14.324], [4.328, 4.05, 20.068], [1.31, 4.954, 10.195], [5.936, 6.734, 15.785], [6.121, 4.134, 18.01], [2.258, 4.579, 14.172], [2.223, 8.915, 14.914], [6.678, 10.136, 15.225], [4.449, 7.939, 16.113]]}, "structure_after_r2SCAN": {"cell_angstrom": [10.5, 10.5, 29.0], "elements": "O Si Si O Si Si O O O O O O O O Si Si O Si O O Si O Si O O O O O O O O O Si Si Si Si O Si O O O O O O O O O Si Si Si O O Si O Si Si Si O O Si O Si O O O O O O O O Si O O O O Hf O Hf Hf O O Hf O O Hf O O O O O O O O O Hf O O O O Hf Hf O Hf Hf Hf O O Hf O Hf O O Hf Hf Hf O Hf O Hf Hf O Hf O O O O O O O O O O O O Hf O O Hf O O Hf Hf O O Mg Rb O Rb Rb O Rb Mg O O Rb Rb O", "tags": "0011110101001001111010101000011110000011100111111000010001011110000010012121122121112112222211121212122112222122222112121111111221211112222112121111111111111", "positions_angstrom": [[3.792, 8.636, 7.65], [7.759, 6.128, 5.917], [9.862, 1.115, 9.41], [5.887, 8.588, 12.553], [0.269, 8.642, 8.984], [1.67, 8.864, 11.685], [2.529, 9.743, 5.721], [4.114, 5.233, 9.856], [0.84, 8.974, 7.524], [9.776, 7.321, 9.036], [9.82, 1.981, 8.053], [0.315, 0.647, 6.033], [1.43, 8.48, 10.084], [5.934, 2.507, 5.627], [5.158, 8.145, 8.391], [6.226, 3.178, 16.404], [7.835, 3.18, 11.626], [3.107, 1.75, 8.833], [3.67, 2.234, 14.183], [5.305, 6.587, 8.009], [1.693, 1.348, 11.259], [7.894, 6.068, 7.528], [4.76, 5.21, 11.322], [7.062, 10.428, 5.581], [6.645, 3.352, 9.299], [6.581, 5.103, 5.469], [7.075, 1.338, 7.779], [5.059, 8.904, 5.344], [7.426, 7.683, 5.508], [5.098, 8.275, 10.0], [0.833, 7.915, 12.6], [6.148, 1.265, 10.52], [7.4, 4.192, 10.436], [0.003, 4.905, 6.056], [1.467, 10.311, 6.806], [2.9, 5.617, 5.85], [6.392, 8.9, 7.649], [5.436, 4.038, 5.934], [4.135, 3.98, 12.174], [4.296, 6.564, 12.027], [8.532, 1.184, 10.239], [0.161, 3.307, 5.903], [8.515, 2.015, 5.73], [6.374, 5.229, 11.15], [1.286, -0.033, 11.992], [0.477, 1.838, 10.327], [2.76, 3.254, 8.877], [7.53, 1.551, 11.425], [6.068, 1.826, 8.965], [7.073, 1.446, 6.16], [10.377, 5.223, 7.655], [4.625, 1.343, 8.358], [3.629, 8.592, 6.014], [8.684, 5.019, 9.813], [6.535, 8.962, 6.01], [9.963, 1.967, 6.433], [4.356, 5.309, 8.274], [3.005, 1.078, 10.373], [9.2, 5.596, 5.335], [3.043, 3.337, 13.195], [3.301, 8.866, 11.877], [4.732, 8.106, 11.612], [9.969, 10.0, 9.328], [1.372, 5.433, 5.382], [4.016, 4.548, 5.263], [2.956, 5.472, 7.476], [5.168, 4.098, 7.55], [2.117, 0.875, 7.879], [1.876, 2.612, 12.299], [3.246, 7.139, 5.442], [9.157, 5.873, 8.508], [7.643, 0.807, 12.793], [4.675, 7.032, 23.772], [1.54, 2.093, 16.38], [1.177, 9.846, 23.727], [6.583, 9.896, 19.593], [4.677, 9.053, 19.942], [1.177, 3.226, 22.237], [4.677, 8.478, 22.25], [1.174, 5.921, 19.954], [6.429, 4.641, 21.756], [3.008, 4.903, 19.623], [6.554, 8.736, 18.016], [8.217, 5.876, 19.61], [4.676, 3.226, 22.24], [8.53, 0.396, 18.91], [6.003, 4.386, 15.415], [6.429, 9.891, 21.766], [1.176, 4.592, 23.712], [8.174, 9.846, 23.727], [8.179, 4.593, 23.712], [2.927, 4.64, 21.756], [8.103, 3.4, 20.091], [9.923, 3.044, 18.258], [2.785, 9.945, 19.602], [8.174, 1.788, 23.768], [4.852, 2.301, 16.558], [8.174, 7.033, 23.771], [7.562, 2.24, 16.379], [6.426, 5.888, 23.342], [8.238, 7.24, 17.935], [4.674, 1.786, 23.77], [1.177, 8.48, 22.253], [1.395, 2.212, 18.401], [7.995, 2.221, 18.42], [2.927, 2.111, 21.955], [9.927, 7.365, 21.961], [8.176, 8.479, 22.251], [9.925, 9.892, 21.771], [6.346, 4.983, 19.622], [6.426, 7.365, 21.96], [2.926, 9.892, 21.768], [9.926, 5.887, 23.342], [9.925, 0.644, 23.352], [2.926, 5.888, 23.342], [9.983, 8.511, 18.059], [9.931, 4.71, 19.555], [1.176, 1.788, 23.767], [9.904, 9.7, 19.65], [6.426, 0.641, 23.349], [6.214, 1.227, 19.031], [1.171, 7.241, 18.47], [4.644, 6.15, 19.812], [0.876, 0.515, 19.326], [1.278, 3.425, 20.069], [2.86, 6.23, 17.983], [3.198, 1.162, 18.819], [9.925, 2.113, 21.957], [4.68, 9.844, 23.724], [2.761, 8.731, 18.05], [4.677, 4.592, 23.713], [8.011, 7.076, 16.071], [10.127, 5.968, 17.937], [1.18, 8.582, 20.128], [4.624, 7.522, 18.054], [9.927, 4.64, 21.755], [6.424, 2.112, 21.956], [8.175, 3.227, 22.238], [2.927, 7.366, 21.96], [2.948, 3.634, 17.971], [3.08, 3.131, 15.9], [2.926, 0.643, 23.35], [8.176, 8.655, 20.166], [1.176, 7.032, 23.771], [4.689, 2.334, 18.596], [4.785, 0.513, 12.669], [6.316, 6.203, 17.962], [8.562, 8.626, 11.895], [9.488, 2.517, 14.255], [4.669, 3.587, 20.115], [1.311, 4.922, 10.237], [6.286, 6.221, 15.889], [6.405, 3.647, 18.025], [2.441, 4.348, 14.33], [2.575, 7.175, 14.528], [6.747, 9.611, 15.191], [4.802, 7.446, 16.154]]}, "run_times": ["melt and quench of 2 cells with the learned potential PET-MAD, 64 runs (157 atoms): 2,213 to 6,063 s each on 4 vCPUs (AMD EPYC, Intel Xeon).", "r²SCAN relaxation, 122 runs (157 atoms): 121 to 1,077 s each on 16 vCPUs (AMD EPYC, Intel Xeon).", "HSE06 single point, 4 runs (157 atoms): 434 to 821 s each on 16 vCPUs (AMD EPYC, Intel Xeon)."]}